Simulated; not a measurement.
{"formula": "CsNiBr3", "space_group": "P6_3/mmc", "property": "surface energy and band edges", "of": {"face": "(1 0 -1 0)", "termination": "Cs, with Br at 0.11 Å beneath it as cut"}, "method": {"name": "r²SCAN+U+rVV10 (U = 2.4 eV on Ni) on a slab, with HSE06 for the band edges that are marked so", "program": "dft", "known_error": "Magnets with a gap are untested, and on ten faces of other crystals ionisation energies were on average 0.8 eV too low in r²SCAN and 0.4 eV off in HSE06, and up to 1.7 and 1.1 too low. No slab in those tests had a U."}, "notes": ["The slab was started in the crystal's magnetic order, and no other was tried at the face.", "The moments are sizes, for each element's outermost atoms, however deep those lie. Each is within a sphere whose radius is about 0.4 of its atom's shortest bond, so a change in that bond at the face changes the value by that alone.", "The cut breaks 17.2 Cs–Br (3.73 to 3.85 Å) bonds per nm², for the two new faces together.", "With a U, the d or f electrons at a face may have several states, and no other was sought.", "The slab is bare and stoichiometric. A learned potential (PET-OMat) chose its cut and starting positions, from which r²SCAN+U+rVV10 relaxed it, with its middle held. A reconstruction may have been missed.", "The remaining notes are on the crystal's structure and ground state.", "In our tests on five chlorides and bromides, the gap in r²SCAN with a U was up to 1.5 eV too narrow.", "r²SCAN+U+rVV10 can choose the wrong magnetic order, or give one to a crystal that really has none."], "structure": {"cell": {"a": 7.453, "c": 6.225}, "sites": [["Cs", "2c", "1/3", "2/3", 0.25], ["Ni", "2a", 0, 0, 0], ["Br", "6h", 0.842, 0.684, 0.25]], "relaxed_in": "r²SCAN+U+rVV10 (U = 2.4 eV on Ni)", "starting_structure": "a measured one from the Crystallography Open Database", "slab": {"atoms": 40, "thickness_A": 25.8, "surface_cell": {"a": 6.22, "b": 7.45, "gamma": 90.0}}}, "values": {"surface_energy_J_per_m2": 0.21, "ionisation_energy_eV": 5.77, "electron_affinity_eV": 3.02, "ionisation_energy_hse06_eV": 6.19, "electron_affinity_hse06_eV": 2.51, "gap_at_face_eV": 2.76, "tensile_surface_stress_averaged_over_directions_N_per_m": 0.0, "outer_atoms_move_out_from_slab_middle_A": {"Cs": -0.23}, "moment_within_spheres_of_topmost_atoms_μB": {"Ni": 1.63}, "their_moment_within_spheres_in_the_crystal_μB": {"Ni": 1.63}}, "ground_state": {"method": "r²SCAN+U+rVV10", "program": "dft", "energy_above_hull_meV_per_atom": 0, "magnetic_order": "antiferromagnetic"}, "run_times": {"this_property": ["The learned potential PET-OMat, first guess at the structure, which DFT may not use (20 atoms): 12 s on 4 vCPUs (AMD EPYC).", "The learned potential PET-OMat, screening and relaxations of candidate slabs, 4 runs: from 44 s (at most 96 atoms, 1 face) to 5.0 min (at most 96 atoms, 9 faces) on 16 vCPUs, summing to 11 min.", "r²SCAN+U+rVV10 relaxation in a fixed cell, 10 runs (spin-polarised, cell with vacuum): from 25 s (20 atoms, 9 k-points, 5 steps) to 6.9 min (100 atoms, 6 k-points, 5 steps) on 16 vCPUs, summing to 24 min.", "r²SCAN+U+rVV10 single point, 18 runs (spin-polarised): from 11 s (20 atoms, 24 k-points) to 5.5 min (100 atoms, 6 k-points, cell with vacuum) on 16 vCPUs, summing to 24 min.", "r²SCAN+U+rVV10 single point (20 atoms, 4 k-points, spin-polarised, cell with vacuum): 45 s on 4 vCPUs (AMD EPYC).", "r²SCAN+U+rVV10 single point with band energies, 6 runs (spin-polarised): from 9 s (20 atoms, 18 k-points, bands at 1 k-point) to 13 min (100 atoms, 6 k-points, bands at 14 k-points, cell with vacuum) on 16 vCPUs, summing to 32 min.", "HSE06 single point with band energies (20 atoms, 18 k-points, bands at 4 k-points, spin-polarised): 40 s on 32 vCPUs (AMD EPYC).", "HSE06 single point, 5 runs (spin-polarised, cell with vacuum): from 47 s (20 atoms, 4 k-points) to 14 min (60 atoms, 4 k-points) on 16 vCPUs, summing to 27 min.", "Together these used 32 vCPU-hours.", "These runs were for 5 cuts of its faces together."]}}